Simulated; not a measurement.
{"formula": "Cu2Ge(PO4)2(OH)2·4H2O", "space_group": "P2_1/c", "property": "lattice thermal conductivity", "of": {"temperature_K": 300}, "method": {"name": "the phonons' Boltzmann equation with three-phonon, four-phonon and isotope scattering but none by spins, and wave-like tunnelling between branches, on forces from r²SCAN", "program": "The DFT code, phono3py 4.13 and FourPhonon 1.3, with our own scripts for the force constants", "known_error": "In our tests near 300 K, some in PBEsol, crystals that were too anharmonic for this method or had imaginary modes came out at 0.3 to 4 times the measured value."}, "notes": ["The crystal is taken as perfectly ordered, and any mixing of its elements on one kind of site, as in a solid solution, would usually lower the conductivity, and greatly if their masses differ widely.", "The forces are those of the antiferromagnetic state that was calculated, at 0 K. Heat that the spins carry is left out, and so is their scattering of phonons. That scattering would lower the lattice's part, above all where the spins are disordered. In our test at 300 K, MnF₂, MnO and MnTe, and NiO and Fe₂O₃ with a U, came out at 0.7 to 1.4 times their measured conductivities, but Cr₂O₃ at 3.4 times.", "An element's sites are numbered in the order in which the structure lists them.", "Wavevectors q are in the reciprocal axes of the conventional cell.", "The remaining notes are on the crystal's structure and ground state.", "r²SCAN can choose the wrong magnetic order, or give one to a crystal that really has none."], "caution": "Some of these results are doubtful; see the notes after them.", "structure": {"cell": {"a": 5.088, "b": 8.466, "c": 13.275, "beta": 111.08}, "sites": [["Cu", "4e", 0.0296, 0.0531, 0.2663], ["Ge", "2a", 0, 0, 0], ["H", "4e", 0.0075, 0.1308, 0.4413], ["H", "4e", 0.2661, 0.7355, 0.8861], ["H", "4e", 0.2971, 0.5828, 0.1294], ["H", "4e", 0.353, 0.0418, 0.1689], ["H", "4e", 0.4563, 0.7002, 0.8211], ["P", "4e", 0.3989, 0.173, 0.901], ["O", "4e", 0.0978, 0.5513, 0.1106], ["O", "4e", 0.1506, 0.0665, 0.1427], ["O", "4e", 0.1979, 0.1681, 0.9652], ["O", "4e", 0.2633, 0.6939, 0.8173], ["O", "4e", 0.2965, 0.6485, 0.5173], ["O", "4e", 0.3314, 0.0441, 0.8151], ["O", "4e", 0.3813, 0.1604, 0.354]], "relaxed_in": "r²SCAN", "starting_structure": "a calculated one from the Materials Project"}, "values": {"conductivity_W_per_m_K": null}, "ground_state": {"method": "r²SCAN", "program": "dft", "energy_above_hull_meV_per_atom": 0, "magnetic_order": "antiferromagnetic", "kind_of_order_is_decided_in_this_method": false}, "notes_on_the_results": {"notes": ["The conductivity isn't settled, since the calculation gives its phonons a mean width of 31.4% of their frequencies, counting none as over 100%, which is too wide for the method, whose limit is 8%. That width may be the method's error, since the crystal has stiff bonds, with phonons up to 3773 cm⁻¹, and where such bonds swing, as in a molecular ion, this method can overstate four-phonon scattering. Without four-phonon scattering, whose calculated rates are unsure once they are so high, the mean width would be 3.0%. The fitted force constants give no imaginary phonon.", "The solution itself came to 1.83 W/(m K), as a mean over directions. That and the figures below may be far off, and count as no values. In our tests, crystals that were too anharmonic mostly came out at 0.4 to 0.9 times their measured conductivities, but CuI at 4 times. The force constants were fitted to the forces in 70 randomly displaced supercells, with Born charges found by perturbation theory with PBEsol+U, on the crystal as relaxed in that, with a U of 7 eV on Cu.", "By direction, the solution came to 2.59 W/(m K) along a, 1.14 along b and 1.84 along c, and its principal values are 1.14, 1.75 and 2.59. The lowest lies along b.", "The heat capacity is 2.50 MJ/(m³ K). In displacements as large as classical thermal motion's, the cubic forces are 16% of the harmonic ones. The strongest bonds set that figure, which says little of a loosely held atom. Over all the modes, most of which carry little heat, the phonons' widths are on average 31.4% of their frequencies, and would be 3.0% without four-phonon scattering. Four-phonon collisions make 49% of the scattering of those that carry the heat.", "Half of the heat is carried by phonons below 47 cm⁻¹, and nine tenths below 119, in a spectrum that reaches 3773 and whose widest gap runs from 1681 to 3240. Half is carried by free paths of over 8.4 nm, in modes that hold 0.56% of the heat capacity. Half is carried by phonons that are faster than 2.6 km/s, and half by those that live longer than 3.3 ps. These medians follow whichever modes still carry the heat, so more scattering can raise them. Those figures are of the mean over directions. In the worst one, half of the heat is carried by modes that hold 0.23% of the heat capacity, and the carriers' velocities have a median component that way of 1.7 km/s, and their lifetimes a median of 3.8 ps. In the best, those are 0.59%, 2.1 km/s and 2.6 ps.", "By frequency, 52% of the heat is carried below 50 cm⁻¹, and from there, in steps of 25 cm⁻¹, the shares are 28, 8, 3, 1, 1, 1 and 1%, with 5% above 225. By branch, counted from the lowest at each wavevector, the first 6 carry 27, 31, 14, 4, 6 and 3%, and the other 168 together 14%.", "These are the 8 modes with the largest shares of the heat on this mesh of 63 wavevectors, each with its number of equivalent wavevectors, its frequency, speed and lifetime, and their joint share: branch 2 at q = (1/7, 0, −1/3), ×2, 40 cm⁻¹, 3.5 km/s, 8.5 ps, 6.7%; branch 2 at q = (1/7, 0, 0), ×2, 32 cm⁻¹, 3.2 km/s, 11 ps, 6.5%; branch 1 at q = (1/7, 0, 0), ×2, 29 cm⁻¹, 3.2 km/s, 7.7 ps, 4.6%; branch 1 at q = (0, 0, 1/3), ×2, 28 cm⁻¹, 2.8 km/s, 10 ps, 4.6%; branch 2 at q = (0, 0, 1/3), ×2, 30 cm⁻¹, 3.4 km/s, 6.0 ps, 4.1%; branch 3 at q = (0, 1/3, 0), ×2, 45 cm⁻¹, 2.8 km/s, 5.4 ps, 4.0%; branch 1 at q = (1/7, 1/3, 0), ×4, 42 cm⁻¹, 2.6 km/s, 4.0 ps, 3.7%; branch 2 at q = (1/7, 1/3, 0), ×4, 50 cm⁻¹, 2.8 km/s, 3.5 ps, 3.7%. The modes nearest Γ also stand for the longer waves that the mesh misses, so their shares, and those of the lowest frequencies, depend on the mesh. The four-phonon rates are sampled at random, so the lifetime and share of a mode that is scattered mostly that way can be far off.", "It would be 49% higher without four-phonon scattering, the same with one isotope of each element, and the same by relaxation times. Tunnelling between modes gives 65% of it, or 1.2 W/(m K), which is left out of the shares of the heat above. Our own correction for the longest sound waves, which phono3py's mesh samples poorly, gives 8% of the conductivity. In grains of 100 nm, whose walls scatter every phonon, it is 1.75 W/(m K), or 96% as much. That includes 1.2 W/(m K) of tunnelling, which was calculated again with the walls' scattering added to the modes' widths. Of the heat in those grains, tunnelling aside, half is carried below 50 cm⁻¹ and nine tenths below 140, and the lowest three branches carry 69%. With tunnelling, the conductivity within such a grain is 2.49 W/(m K) along a, 1.10 along b and 1.76 along c. Tunnelling isn't calculated again for the mean values without four-phonon scattering and with one isotope of each element, but is held at 1.2 W/(m K).", "By the fitted force constants, the lowest optical mode at Γ is 64 cm⁻¹, with 49% of its kinetic energy on O (14% on O6), 27% on Cu and 15% on Ge; and the lowest mode of the waves that double the cell, at q = (0, 0, 1/2), is 38 cm⁻¹, moving the atoms mostly along b, with 46% of its kinetic energy on O, 30% on Cu, 12% on P and 10% on Ge. Under 40 cm⁻¹ the fit can be off by tens of cm⁻¹, and can hide a weak instability. A mode can be low because its atoms are heavy, so these shares needn't show which atom is held most loosely.", "At 300 K its phonons are strongly damped. Heat then also shifts their frequencies, which is left out, and can change the value by a third or more. The widths and the four-phonon share may be too high, and the conductivity too low, since the crystal has stiff bonds, with phonons up to 3773 cm⁻¹, and where such bonds swing, as in a molecular ion, this method can overstate four-phonon scattering. Hydrogen's zero-point motion is large, and its effect on the force constants is left out. In our test, r²SCAN gave LiH 1.5 times its measured conductivity, and NaH 3 times a pressed pellet's.", "A separate calculation of its harmonic spectrum, by frozen waves, found no imaginary mode at its own wavevectors.", "The remaining notes are on the crystal's structure and ground state.", "The magnetic order is undecided, since the lowest states are too close to rank with confidence.", "The gap depends on the order: in r²SCAN and on the same k-points, another state, with a net moment of 1.0 μB per formula unit, has a gap that is 0.23 eV narrower.", "Without a U, the gap in r²SCAN of a compound with moments on an open d shell can be several times too narrow."]}, "run_times": {"this_property": ["Drawing of randomly displaced supercells: 10 s on 4 vCPUs (AMD EPYC).", "r²SCAN single point, 74 runs (spin-polarised): from 34 s (290 atoms, 2 k-points) to 2.9 min (290 atoms, 4 k-points) on 16 vCPUs, summing to 75 min.", "PBEsol+U single point, 3 runs (58 atoms, spin-polarised): from 17 s (24 k-points) to 67 s (72 k-points) on 16 vCPUs, summing to 2.0 min.", "PBEsol+U search for the lowest filling of the orbitals (58 atoms, 6 k-points, spin-polarised, light settings): 66 s on 4 vCPUs (Intel Xeon).", "PBEsol+U relaxation (58 atoms, 24 k-points, spin-polarised, 8 steps): 43 s on 16 vCPUs (AMD EPYC).", "PBEsol+U single point with band energies, 2 runs (58 atoms, 72 k-points, spin-polarised): 52 s (bands at 19 k-points) and 85 s (bands at 55 k-points) on 16 vCPUs (AMD EPYC).", "PBEsol+U DFPT permittivity and Born charges with their ground state (58 atoms, 36 k-points, further k-points of its own for the field's response, spin-polarised): 96 s on 16 vCPUs (AMD EPYC).", "phono3py and FourPhonon, phonon Boltzmann transport with three-phonon scattering and randomly sampled four-phonon processes, after a fit of force constants to given forces (58 atoms, 63 three-phonon q-points): 23 min on 32 vCPUs (AMD EPYC).", "Together these used 34 vCPU-hours."]}}